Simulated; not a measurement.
{"formula": "CaSc2O4", "space_group": "Fd-3m", "property": "band gap", "method": {"name": "HSE06, without phonons or spin–orbit coupling, but for the values that name the coupling", "program": "dft"}, "values": {"band_gap_eV": 5.57, "gap_type": "indirect", "valence_top_at": "X", "conduction_bottom_at": "Γ", "least_direct_gap_eV": 5.8, "least_direct_gap_at": "Γ", "band_gap_with_spin_orbit_eV": 5.57}, "structure": {"origin_choice": 2, "cell": {"a": 9.068}, "sites": [["Ca", "8a", 0.125, 0.125, 0.125], ["Sc", "16d", 0.5, 0.5, 0.5], ["O", "32e", 0.2662, 0.2662, 0.2662]], "relaxed_in": "r²SCAN", "starting_structure": "a calculated one from the Open Quantum Materials Database"}, "ground_state": {"method": "r²SCAN", "program": "dft", "energy_above_hull_meV_per_atom": 25, "band_gap_eV": 4.31, "magnetic_order": "none"}, "notes_on_the_results": {"notes": ["Spin–orbit coupling doesn't change the gap in r²SCAN on this structure, and so is taken not to change HSE06's.", "The remaining notes are on the crystal's structure and ground state.", "The crystal lies 25 meV per atom above another structure of this formula, a measured one (COD 1528585) in space group Pnma."], "on_the_method": {"known_error": "In our tests on crystals other than halides to which it gave 4 to 6 eV, HSE06 missed 14 measured band gaps by 0.4 eV on average, nearly always too narrow, and 28 edges of absorption by as much, either way."}}, "run_times": {"this_property": ["HSE06 single point with band energies (14 atoms, 3×3×3 k-mesh, bands at 3 k-points): 11 s on 16 vCPUs (AMD EPYC).", "r²SCAN+SOC single point with band energies (14 atoms, 4×4×4 k-mesh, with a search for the band edges over many further k-points): 7 s on 16 vCPUs (AMD EPYC).", "Together these used 4.8 vCPU-minutes.", "Of these, the runs added for a study of the band edges with spin–orbit coupling (methods run: r²SCAN+SOC) used 1.9 vCPU-minutes.", "A calculation may also rest on runs that weren't added for it."]}}